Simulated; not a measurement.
{"formula": "Cs2NbI4F2", "space_group": "I4/mmm", "property": "refractive index and optical absorption", "method": {"name": "r²SCAN+rVV10 by independent particles, moved to HSE06's gap, without excitons, local fields, phonons or spin–orbit coupling", "program": "dft", "known_error": "We have no test on magnets, and in our tests on 54 other crystals with direct gaps over 1.2 eV, it missed the refractive index measured below the gap by 3% on average."}, "notes": ["In a magnet one shift for all transitions is crude, and those within an ion's own shell, which colour many such crystals, are missing. If p, d or f levels of I form a band edge, spin–orbit coupling mixes them, which can brighten a weak or forbidden transition, though not one that parity forbids, and can shrink the spread between polarisations.", "Spin–orbit coupling, which is left out, may change the gap and this spectrum.", "The onsets share the error of HSE06's gap. In our one test on a magnet of a 4d or 5d metal HSE06's gap was about 2 eV wider than the measured one, and in 44 magnetic insulators of 3d metals it missed by 0.7 eV on average.", "The remaining notes are on the crystal's structure and ground state.", "Without a U, the gap in r²SCAN+rVV10 of a compound with moments on an open d shell can be several times too narrow.", "r²SCAN+rVV10 can choose the wrong magnetic order, or give one to a crystal that really has none."], "caution": "Some of these results are doubtful; see the notes after them.", "structure": {"cell": {"a": 8.342, "c": 10.077}, "sites": [["Cs", "4d", 0, 0.5, 0.25], ["Nb", "2a", 0, 0, 0], ["I", "8h", 0.2425, 0.2425, 0], ["F", "4e", 0, 0, 0.1874]], "relaxed_in": "r²SCAN+rVV10", "starting_structure": "a calculated one, made by putting other elements into a structure from the Materials Project or the Crystallography Open Database and relaxing it with the learned potential PET-OMat"}, "values": {"refractive_index_at_long_wavelengths": 1.85, "electronic_permittivity": 3.42, "refractive_index_at_589_nm": 1.91, "refractive_index_at_589_nm_by_polarisation": {"across c": 1.98, "along c": 1.77}, "birefringence_at_long_wavelengths": 0.168, "birefringence_at_589_nm": 0.214, "abbe_number": null, "onset_of_direct_absorption_at_1_per_μm_eV": 2.95, "onset_above_band_gap_eV": 0.24, "onset_of_direct_absorption_at_10_per_μm_eV": 2.99, "direct_absorption_at_589_nm_per_μm": 0, "efficiency_of_an_ideal_solar_cell_0.5_μm_thick_by_direct_absorption_percent": 1.9}, "ground_state": {"method": "r²SCAN+rVV10", "program": "dft", "energy_above_hull_meV_per_atom": 20, "magnetic_order": "antiferromagnetic"}, "notes_on_the_results": {"notes": ["Every transition is moved up by 1.12 eV, which makes the least direct gap 2.73 eV, as in HSE06. The band gap in HSE06 is 2.70 eV, and without phonons nothing is absorbed between the two.", "The transition across r²SCAN+rVV10's least direct gap is forbidden or nearly so: its Kane energy 2|p|²/m is under 0.01 eV. The first transition at that point whose mean Kane energy is 1 eV or more lies 2.62 eV higher.", "Some polarisation reaches 1 per μm at 2.94 eV, but from 3.10 to 3.91 eV none does, and only at 4.29 eV do they all. By axis, it is first reached at 2.94 eV across c and 4.29 eV along c. In between, the strongest absorption falls back to 0.00 per μm, at 3.49 eV.", "Up to 10 eV, the mean ε₂, smoothed by 0.1 eV, has 5 peaks, of which the lowest in energy and the most prominent are 0.52 at 3.0 eV, 2.7 at 5.2 eV, 5.5 at 8.1 eV and 5.5 at 8.5 eV.", "The mean index rises by 0.0582 from 656 to 486 nm, for an Abbe number of 15.7, which doesn't count, since the crystal absorbs at or near those wavelengths.", "Sunlight (AM1.5G) offers 4.0 mA/cm² above the band gap of 2.70 eV, of which a film 500 nm thick on a mirror, with no reflection at its front, absorbs 0.9. With only the radiative loss of a perfect absorber with that gap, a film's efficiency would be 1.9%.", "The order of its spins splits polarisations that the given structure makes alike, so the spread of the onsets is unsure, and the birefringence may owe something to that order.", "A weaker band lies below the main absorption, and the onset at 1 per μm may be either's."]}, "run_times": {"this_property": ["HSE06 single point with band energies (18 atoms, 16 k-points, bands at 3 k-points, spin-polarised): 54 s on 32 vCPUs (AMD EPYC).", "r²SCAN+rVV10 single point with independent-particle optics (18 atoms, 64 k-points, 240 bands, k·p interpolation between the k-points, spin-polarised): 2.8 min on 16 vCPUs (Intel Xeon).", "r²SCAN+rVV10 single point with independent-particle optics (18 atoms, 64 k-points, 1 k-point for the optics, 49 empty bands, spin-polarised): 60 s on 16 vCPUs (Intel Xeon).", "Together these used 90 vCPU-minutes."]}}